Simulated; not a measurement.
{"property": "core-level binding energies and their shifts (XPS)", "surface": "bare rutile SnO₂(110)", "species": "MoF6 (molybdenum hexafluoride), after a reaction on the surface. It is split into F5Mo (bonded to the surface's O and Sn) and F (bonded to the surface's Sn). Within the adsorbate 1 Mo–F bond opened.", "structure_from": "r²SCAN+rVV10 in our DFT code relaxed it, after a search with a learned potential. That search was for the whole adsorbate and met this product on the way, so other products may lie lower, and the barrier to it wasn't calculated. In that functional it lies at -2.45 eV from the clean slab and the free adsorbate.", "series": ["Core levels of the products of the adsorption of compounds of Mo on bare rutile SnO₂(110), changing the ligands", "Core levels of the products of the adsorption of the compounds MF6 on bare rutile SnO₂(110), changing the central atom M", "Core levels of the products of the adsorption of MoF6 on bare oxides, changing the oxide", "Core levels of the products of the adsorption of MoF6 on the bare (110) faces of rutile oxides, changing the metal", "Core levels of the products of the adsorption of MoF6 on rutile SnO₂(110), changing how the surface is ended"], "slab": "The slab was cut from the bulk crystal, with 4 trilayers, of which the lowest 2 are held. Its back is bare and relaxed. Here its cell has 96 O, 48 Sn, Mo and 6 F in all, on 1.29 nm², which makes 0.78 of the added species per nm². Binding on this face changes with the number of layers. On the bare slab, split water is bound about 0.1 eV (6%) more weakly than with five or six.", "definition": "A binding energy is the energy that takes one electron out of that atom's core shell, with the other electrons relaxed and the nuclei held, as in the main line of an X-ray photoelectron spectrum (XPS). It counts from the clean face's vacuum level, with the substrate's own lines held where they are on the clean face, as spectra are aligned in practice. A measured spectrum counts from the sample's Fermi level, and so lies several eV lower, so it's the distances between the lines here, the substrate's included, that compare with one. A shift is this line less the other, so that a positive one is a higher binding energy. Its initial-state part is the change in the depth of the shell's Kohn–Sham level without a hole, and its final-state part is the rest, which is negative where the hole is better screened. Satellites, multiplets and vibrations are left out.", "method": "Plane-wave PAW DFT in VASP 6.6.1, in r²SCAN, HSE06 and PBEsol, all on that one structure, with a cutoff of 450 eV, real-space projectors, Gaussian smearing of 0.05 eV, the Γ point, and the Coulomb kernel cut off across the vacuum. The PAW files are O, Sn_d, Mo_sv and F. Each energy is the difference of two self-consistent total energies, with and without the hole (ΔSCF). The hole is spherical and has no spin, and the rest of the core is frozen. The runs have no spin. The electron leaves the slab. Our own classical correction turns the thin slab, with a hole in every cell, into a thick solid with one hole. It treats the hole as a charge in a layered dielectric (after Komsa and Pasquarello, Phys. Rev. Lett. 110, 095505, 2013), whose permittivity is the slab's own answer to a field in r²SCAN. With a hole the bands' fillings are held, with few or no empty bands, so VASP's warnings of too few bands and of their order are expected. The energy is minimised until a step gains under 3 meV, or for at most 16 steps (twice, if those still gain over 30), in PBEsol from the ground state's orbitals, and then in each other functional from the last one's. That aims at the state which grows out of the ground state, though where the hole pulls an empty level down, electrons can drift into it. Charges are Bader's, from critic2, and count the hole's own. They're only a rough guide to a shift, since a hole makes its atom's basin swell, and the border between two atoms of one element moves easily. So a species' gain of Bader electrons overstates what the hole draws from the slab, most of all where its atom is bonded to the surface. A bond here is a distance within about 0.4 Å of the sum of two covalent radii.", "scale": "", "known_errors": "Our lab check was on OH, water and small molecules on oxides, half of them on TiO₂. r²SCAN missed 14 measured shifts between two lines of one element in one sample by 0.30 eV on average, or 11% of their mean size (HSE06 by 0.31 eV and PBEsol by 0.29 eV), and by 1.1 at most, and had the right sign in 14 of the 14 of 0.2 eV or more. It missed 4 distances between lines of unlike elements by 0.34 eV on average, or 0.16% (HSE06 by 0.26 eV and PBEsol by 0.53 eV), and by 0.5 at most. That met our own marks. It had no case like this one, with such a species on this sort of substrate, so these values' errors may be larger. A transition metal's own line in a compound is less sure: r²SCAN missed 6 measured shifts of Ti, Cr, Fe and Co between gases by 0.45 eV on average, or 18% (HSE06 by 0.30 eV). The scale of Mo and Sn is set in a metallic crystal, and carries over to other materials less well. On such scales r²SCAN's binding energies of gases were off from measurements by -0.1 to +0.1 eV for Sn, -1.2 to -0.3 eV for Ti, -1.1 to -0.3 eV for Cr, +0.3 to +0.4 eV for Fe and +0.2 to +0.9 eV for Co (at most 0.3%), and no other element was tested. A distance between such a line and another element's has that error too, and shifts between like compounds should be surer. On the molecules by which we chose the PAW files, r²SCAN's shifts differed on average from those of all-electron PySCF, whose whole core relaxes, by 0.17 eV for Mo (3%; 4 molecules; 0.04 eV in the final-state part alone), 0.03 eV for F (3%; 8 molecules; 0.01 eV in the final-state part alone), 0.03 eV for Sn (1%; 5 molecules; 0.17 eV in the final-state part alone) and 0.03 eV for O (2%; 8 molecules; 0.05 eV in the final-state part alone). In tests on a few insulators and semiconductors, a line moved by 0.03 eV on average and 0.16 at most with the holes twice as far apart, at the same coverage (21 holes, in PBEsol); by 0.03 eV on average and 0.10 at most with a thicker slab (9 holes, in PBEsol); by 0.01 eV on average and 0.08 at most with a finer k-mesh (15 holes, in PBEsol); by 0.03 eV on average and 0.13 at most with a cutoff of 600 eV and exact projectors (9 holes, in r²SCAN). Between our thin slabs of one compound, the distance of the substrate's own lines from each other varies by up to about 0.4 eV (0.7 in SrTiO₃). No shift of a surface species from a free molecule was checked against measurements, and such a one also has the error of the face's vacuum level. The lines are for this coverage, and include the field of the species in the other cells. In three PBEsol tests outside metals, a quarter of the coverage moved a line by 0.14 to 0.37 eV, or 14 to 27% of the species' change to the vacuum level. A line also depends on its structure: bonds 0.02 Å shorter moved one molecule's Hf 4f by 0.22 eV.", "substrate": {"about": "Its own lines are of a hole on one atom near the clean slab's middle, which is only 6 Å under its outermost atoms, moved by their initial-state shifts to the mean of that element's atoms there.", "binding_energy_eV": {"Sn 3d5/2": {"r²SCAN": 492.99, "HSE06": 493.2, "PBEsol": 492.61}, "O 1s": {"r²SCAN": 536.94, "HSE06": 537.0, "PBEsol": 536.83}}, "standard_deviation_of_those_atoms'_levels_in_r²SCAN_eV": {"Sn": 0.11, "O": 0.06}, "electronic_permittivity_in_the_slab's_middle_in_r²SCAN": 4.1, "change_of_the_vacuum_level_from_the_clean_face's_in_r²SCAN_eV": 0.11}, "lines": [{"line": "Mo 3d5/2", "atom": "Mo1", "which_is": "Mo in F5Mo, bonded to 5 F, and to O of the surface", "atoms_like_it_with_itself": 1, "bond_lengths_ang": {"F": [1.8, 1.82, 1.82, 1.85, 2.05], "surface O": [1.82]}, "height_over_the_clean_face's_outermost_heavy_atom_ang": 1.7, "rerun": "So r²SCAN and HSE06 were run again from r²SCAN's own ground state, which stops sooner, with less of that transfer, and those are the values here. Where a transfer is real, the first value may be the better one. PBEsol's correction for the images takes the new dipole too. At first r²SCAN gave 240.29 eV.", "doubt": "Its energy was slow to settle, probably as electrons drifted into a level that the hole pulls down. So every functional's value may include some or all of that transfer, and a measured line may be split, or lie higher. The functionals differ by over 1 eV, which is far more than usual.", "binding_energy_eV": {"r²SCAN": 240.63, "HSE06": 241.9, "PBEsol": 239.79}, "shifts": [{"from": "free MoF6's Mo bonded to 6 F", "eV": {"r²SCAN": -3.04, "HSE06": -2.92, "PBEsol": -3.12}, "initial-state_part_in_r²SCAN_eV": -0.11, "final-state_part_in_r²SCAN_eV": -2.93}], "in_r²SCAN": {"bader_charge_without_and_with_the_hole_e": [3.1, 2.74], "species'_gain_of_bader_electrons_with_the_hole": 0.87, "correction_for_the_hole's_images_already_included_eV": 2.81}}, {"line": "F 1s", "atom": "F2", "which_is": "F, bonded to Sn of the surface", "atoms_like_it_with_itself": 1, "bond_lengths_ang": {"surface Sn": [1.93]}, "height_over_the_clean_face's_outermost_heavy_atom_ang": 0.5, "binding_energy_eV": {"r²SCAN": 689.74, "HSE06": 689.73, "PBEsol": 689.58}, "shifts": [{"from": "free MoF6's F bonded to Mo", "eV": {"r²SCAN": -3.41, "HSE06": -3.48, "PBEsol": -3.52}, "initial-state_part_in_r²SCAN_eV": -2.6, "final-state_part_in_r²SCAN_eV": -0.81}], "in_r²SCAN": {"bader_charge_without_and_with_the_hole_e": [-0.72, 0.02], "species'_gain_of_bader_electrons_with_the_hole": 0.18, "correction_for_the_hole's_images_already_included_eV": 2.97}}, {"line": "F 1s", "atom": "F3", "which_is": "F in F5Mo, bonded to Mo, and to Sn of the surface", "atoms_like_it_with_itself": 1, "bond_lengths_ang": {"Mo": [2.05], "surface Sn": [2.12]}, "height_over_the_clean_face's_outermost_heavy_atom_ang": 0.6, "doubt": "Its energy was slow to settle, probably as electrons drifted into a level that the hole pulls down. So every functional's value may include some or all of that transfer, and a measured line may be split, or lie higher. ", "binding_energy_eV": {"r²SCAN": 692.04, "HSE06": 692.12, "PBEsol": 691.77}, "shifts": [{"from": "free MoF6's F bonded to Mo", "eV": {"r²SCAN": -1.1, "HSE06": -1.09, "PBEsol": -1.33}, "initial-state_part_in_r²SCAN_eV": -0.07, "final-state_part_in_r²SCAN_eV": -1.03}], "in_r²SCAN": {"bader_charge_without_and_with_the_hole_e": [-0.71, -0.01], "species'_gain_of_bader_electrons_with_the_hole": 0.24, "correction_for_the_hole's_images_already_included_eV": 3.03}}, {"line": "F 1s", "atom": "F4", "which_is": "F in F5Mo, bonded to Mo", "atoms_like_it_with_itself": 1, "bond_lengths_ang": {"Mo": [1.85]}, "height_over_the_clean_face's_outermost_heavy_atom_ang": 3.1, "doubt": "Its energy was slow to settle, probably as electrons drifted into a level that the hole pulls down. So every functional's value may include some or all of that transfer, and a measured line may be split, or lie higher. ", "binding_energy_eV": {"r²SCAN": 691.2, "HSE06": 691.41, "PBEsol": 691.04}, "shifts": [{"from": "free MoF6's F bonded to Mo", "eV": {"r²SCAN": -1.94, "HSE06": -1.8, "PBEsol": -2.06}, "initial-state_part_in_r²SCAN_eV": -0.3, "final-state_part_in_r²SCAN_eV": -1.64}], "in_r²SCAN": {"bader_charge_without_and_with_the_hole_e": [-0.54, 0.06], "species'_gain_of_bader_electrons_with_the_hole": 0.45, "correction_for_the_hole's_images_already_included_eV": 3.26}}, {"line": "F 1s", "atom": "F5", "which_is": "F in F5Mo, bonded to Mo", "atoms_like_it_with_itself": 3, "bond_lengths_ang": {"Mo": [1.82]}, "height_over_the_clean_face's_outermost_heavy_atom_ang": 1.6, "doubt": "Its energy was slow to settle, probably as electrons drifted into a level that the hole pulls down. So every functional's value may include some or all of that transfer, and a measured line may be split, or lie higher. ", "binding_energy_eV": {"r²SCAN": 691.93, "HSE06": 692.11, "PBEsol": 691.74}, "shifts": [{"from": "free MoF6's F bonded to Mo", "eV": {"r²SCAN": -1.21, "HSE06": -1.1, "PBEsol": -1.35}, "initial-state_part_in_r²SCAN_eV": 0.43, "final-state_part_in_r²SCAN_eV": -1.64}], "in_r²SCAN": {"bader_charge_without_and_with_the_hole_e": [-0.53, 0.05], "species'_gain_of_bader_electrons_with_the_hole": 0.33, "range_of_the_like_atoms'_initial-state_shifts_from_this_one_eV": [-0.01, 0.49], "correction_for_the_hole's_images_already_included_eV": 3.13}}, {"line": "Sn 3d5/2", "atom": "Sn6", "which_is": "surface Sn bonded to 5 O, and to F of the species", "atoms_like_it_with_itself": 1, "bond_lengths_ang": {"O": [2.07, 2.07, 2.1, 2.1, 2.1], "species F": [1.93]}, "height_over_the_clean_face's_outermost_heavy_atom_ang": -1.4, "binding_energy_eV": {"r²SCAN": 493.07, "HSE06": 493.3, "PBEsol": 492.67}, "shifts": [{"from": "the substrate's own line", "eV": {"r²SCAN": 0.08, "HSE06": 0.09, "PBEsol": 0.07}, "initial-state_part_in_r²SCAN_eV": -0.19, "final-state_part_in_r²SCAN_eV": 0.27}], "in_r²SCAN": {"bader_charge_without_and_with_the_hole_e": [2.6, 2.92], "correction_for_the_hole's_images_already_included_eV": 2.81}}, {"line": "Sn 3d5/2", "atom": "Sn7", "which_is": "surface Sn bonded to 5 O, and to F of the species", "atoms_like_it_with_itself": 1, "bond_lengths_ang": {"O": [2.03, 2.04, 2.04, 2.08, 2.08], "species F": [2.12]}, "height_over_the_clean_face's_outermost_heavy_atom_ang": -1.5, "doubt": "Its energy was slow to settle, probably as electrons drifted into a level that the hole pulls down. So every functional's value may include some or all of that transfer, and a measured line may be split, or lie higher. ", "binding_energy_eV": {"r²SCAN": 493.65, "HSE06": 493.9, "PBEsol": 493.22}, "shifts": [{"from": "the substrate's own line", "eV": {"r²SCAN": 0.66, "HSE06": 0.7, "PBEsol": 0.61}, "initial-state_part_in_r²SCAN_eV": 0.51, "final-state_part_in_r²SCAN_eV": 0.15}], "in_r²SCAN": {"bader_charge_without_and_with_the_hole_e": [2.58, 2.88], "correction_for_the_hole's_images_already_included_eV": 2.81}}, {"line": "O 1s", "atom": "O8", "which_is": "surface O bonded to 2 Sn, and to Mo of the species", "atoms_like_it_with_itself": 1, "bond_lengths_ang": {"Sn": [2.33, 2.33], "species Mo": [1.82]}, "height_over_the_clean_face's_outermost_heavy_atom_ang": 0.2, "doubt": "Its energy was slow to settle, probably as electrons drifted into a level that the hole pulls down. So every functional's value may include some or all of that transfer, and a measured line may be split, or lie higher. ", "binding_energy_eV": {"r²SCAN": 538.25, "HSE06": 538.49, "PBEsol": 538.09}, "shifts": [{"from": "the substrate's own line", "eV": {"r²SCAN": 1.31, "HSE06": 1.48, "PBEsol": 1.26}, "initial-state_part_in_r²SCAN_eV": 1.56, "final-state_part_in_r²SCAN_eV": -0.25}], "in_r²SCAN": {"bader_charge_without_and_with_the_hole_e": [-1.05, -0.71], "correction_for_the_hole's_images_already_included_eV": 3.03}}], "agreement_of_the_functionals": {"shifts_whose_sign_they_agree_on": 7, "shifts_whose_sign_they_disagree_on": 0, "other_shifts_within_0.1_eV_of_zero_in_one_or_more": 1, "their_mean_span": "0.17 eV, or 11% of the shifts' mean size"}, "clean_face's_top_atoms'_binding_energies_in_r²SCAN_eV": ["O bonded to 2 Sn, 0.0 Å deep: 535.38", "Sn bonded to 6 O, 1.2 Å deep: 492.40", "O bonded to 3 Sn, 1.3 Å deep: 537.41", "Sn bonded to 5 O, 1.6 Å deep: 493.82", "O bonded to 3 Sn, 2.6 Å deep: 536.42"], "structure": {"about": "In Å, with z along the outward normal. The atoms with lines are numbered, and the rest of the species and the slab's nearest atoms follow.", "cell_ang": [[11.709, 0.0, 0.0], [4.018, 10.997, 0.0], [0.0, 0.0, 27.0]], "atoms": ["Mo1 0.00 0.00 0.00", "F2 2.51 -3.60 -1.18", "F3 -1.00 1.40 -1.11", "F4 -0.68 0.98 1.41", "F5 1.31 1.26 -0.09", "Sn6 2.63 -3.79 -3.09", "Sn7 -1.22 1.72 -3.19", "O8 0.53 -0.78 -1.56", "F -1.62 -0.82 -0.06", "F 0.84 -1.15 1.10", "O -1.22 1.72 -5.23", "O -0.59 3.65 -3.00", "O -3.25 1.79 -3.00", "O 1.99 -5.75 -3.08", "O 4.70 -3.86 -3.08", "O 0.86 1.58 -3.13", "O -1.80 -0.28 -3.13", "O 2.63 -3.78 -5.18", "O 0.54 -3.64 -3.14", "O 3.22 -1.77 -3.14", "Sn 2.13 -0.05 -3.09", "Sn -0.70 -2.03 -3.09", "O 3.33 0.77 -1.77", "O -1.89 -2.88 -1.77", "O 0.71 -1.03 -4.25", "Sn 1.41 3.55 -3.31", "Sn 0.00 -5.61 -3.30", "Sn 5.25 -1.94 -3.30", "Sn -3.84 -0.12 -3.31", "O -3.12 4.44 -4.34"]}, "run_times": ["the ground state of a slab in VASP, in PBEsol and then r²SCAN and then HSE06, with its answer to a field (151 atoms): 5,975 s on 16 vCPUs (AMD EPYC).", "a core hole of a slab in VASP, in PBEsol and then r²SCAN and then HSE06, 8 runs (151 atoms): 3,202 to 6,066 s each on 16 vCPUs (AMD EPYC, Intel Xeon).", "a core hole of a slab in VASP, in r²SCAN and then HSE06 (151 atoms): 5,545 s on 16 vCPUs (Intel Xeon)."]}